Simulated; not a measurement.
{"series": "The ions of CoF₂₋ₙ(OH)ₙ, in the gas", "what_changes": "the number of F ligands that OH replaces, n", "about": "These values are gathered from the members' own records, and the series may have further members that aren't given here. A pair of members is compared in the methods that have both. The methods disagree on it if two put it in opposite orders, each by more than any stated margin, and it's otherwise too close to tell if one is within that margin. Signs are counted likewise. A percentage is null where the mean size is within the margin. Agreement between methods doesn't show that they're right.", "quantities": [{"quantity": "the vertical ionisation energy, in eV", "methods_and_checks": ["Single points in PySCF, in a triple-zeta basis with diffuse functions (quadruple zeta for CCSD(T)), on ωB97X-D3(BJ) structures, with a shared spin–orbit shift and, unless the value is vertical, zero-point energy. A member may never have been made. The check that follows covers only the members that are marked as within it. On 24 measured vertical ionisation energies of transition metals' compounds (d⁰ and d¹⁰ halides and oxides, metallocenes and two carbonyls), ωB97M-V is off by a mean of 0.22 eV (2.3%), which passes the limit of 5% that was set beforehand, as do its trends."], "members": [{"member": "CoF2", "ωB97M-V": 11.48, "PBE0-D3(BJ)": 11.25, "r²SCAN-D4": 10.7, "B2GP-PLYP-D3(BJ)": 11.58, "CCSD(T)": 11.43}, {"member": "CoF(OH)", "note": "The lowest state of CoF(OH)⁺ at the neutral's structure differs from the neutral's by more than one electron's orbital, so a spectrum's first strong band may be another's. In B2GP-PLYP-D3(BJ), CoF(OH) slid away from the electronic state that it started in.", "ωB97M-V": 10.55, "PBE0-D3(BJ)": 10.23, "r²SCAN-D4": 9.9, "B2GP-PLYP-D3(BJ)": 10.8, "CCSD(T)": 10.5}, {"member": "Co(OH)2", "ωB97M-V": 9.87, "PBE0-D3(BJ)": 9.52, "r²SCAN-D4": 9.2, "B2GP-PLYP-D3(BJ)": 9.76, "CCSD(T)": 9.82}], "agreement": {"margin": 0.05, "all methods": {"on_each_member's_sign": {"agree": 3, "disagree": 0}, "on_each_pair's_order": {"agree": 3, "disagree": 0}}, "PBE0-D3(BJ) against ωB97M-V": {"on_each_member's_sign": {"agree": 3, "disagree": 0}, "on_each_pair's_order": {"agree": 3, "disagree": 0}, "mean_difference": -0.3, "mean_absolute_difference_as_percent_of_the_mean_size": 2.8, "mean_absolute_difference_in_changes_between_members_as_percent_of_their_mean_size": 7.5}, "r²SCAN-D4 against ωB97M-V": {"on_each_member's_sign": {"agree": 3, "disagree": 0}, "on_each_pair's_order": {"agree": 3, "disagree": 0}, "mean_difference": -0.7, "mean_absolute_difference_as_percent_of_the_mean_size": 6.6, "mean_absolute_difference_in_changes_between_members_as_percent_of_their_mean_size": 8.1}, "B2GP-PLYP-D3(BJ) against ωB97M-V": {"on_each_member's_sign": {"agree": 3, "disagree": 0}, "on_each_pair's_order": {"agree": 3, "disagree": 0}, "mean_difference": 0.08, "mean_absolute_difference_as_percent_of_the_mean_size": 1.4, "mean_absolute_difference_in_changes_between_members_as_percent_of_their_mean_size": 22.4}, "CCSD(T) against ωB97M-V": {"on_each_member's_sign": {"agree": 3, "disagree": 0}, "on_each_pair's_order": {"agree": 3, "disagree": 0}, "mean_difference": -0.05, "mean_absolute_difference_as_percent_of_the_mean_size": 0.5, "mean_absolute_difference_in_changes_between_members_as_percent_of_their_mean_size": 0.0}}}, {"quantity": "the adiabatic ionisation energy, in eV", "methods_and_checks": ["Single points in PySCF, in a triple-zeta basis with diffuse functions (quadruple zeta for CCSD(T)), on ωB97X-D3(BJ) structures, with a shared spin–orbit shift and, unless the value is vertical, zero-point energy. A member may never have been made. Each ion has the lowest form that any start reached. Other isomers weren't searched for, and may lie lower. The check that follows covers only the members that are marked as within it. On 23 measured adiabatic ionisation energies of transition metals' compounds (small oxides, carbonyls, Cp compounds and three monofluorides), ωB97M-V is off by a mean of 0.22 eV (2.9%), which passes the limit of 5% that was set beforehand, as do its trends."], "members": [{"member": "CoF2", "ωB97M-V": 11.25, "PBE0-D3(BJ)": 11.02, "r²SCAN-D4": 10.52, "B2GP-PLYP-D3(BJ)": 11.34, "CCSD(T)": 11.16}, {"member": "CoF(OH)", "note": "In B2GP-PLYP-D3(BJ), CoF(OH) slid away from the electronic state that it started in.", "ωB97M-V": 10.24, "PBE0-D3(BJ)": 9.92, "r²SCAN-D4": 9.61, "B2GP-PLYP-D3(BJ)": 10.16, "CCSD(T)": 10.04}, {"member": "Co(OH)2", "ωB97M-V": 9.49, "PBE0-D3(BJ)": 9.17, "r²SCAN-D4": 8.87, "B2GP-PLYP-D3(BJ)": 9.43, "CCSD(T)": 9.39}], "agreement": {"margin": 0.05, "all methods": {"on_each_member's_sign": {"agree": 3, "disagree": 0}, "on_each_pair's_order": {"agree": 3, "disagree": 0}}, "PBE0-D3(BJ) against ωB97M-V": {"on_each_member's_sign": {"agree": 3, "disagree": 0}, "on_each_pair's_order": {"agree": 3, "disagree": 0}, "mean_difference": -0.29, "mean_absolute_difference_as_percent_of_the_mean_size": 2.8, "mean_absolute_difference_in_changes_between_members_as_percent_of_their_mean_size": 5.1}, "r²SCAN-D4 against ωB97M-V": {"on_each_member's_sign": {"agree": 3, "disagree": 0}, "on_each_pair's_order": {"agree": 3, "disagree": 0}, "mean_difference": -0.66, "mean_absolute_difference_as_percent_of_the_mean_size": 6.4, "mean_absolute_difference_in_changes_between_members_as_percent_of_their_mean_size": 6.2}, "B2GP-PLYP-D3(BJ) against ωB97M-V": {"on_each_member's_sign": {"agree": 3, "disagree": 0}, "on_each_pair's_order": {"agree": 3, "disagree": 0}, "mean_difference": -0.0167, "mean_absolute_difference_as_percent_of_the_mean_size": 0.7, "mean_absolute_difference_in_changes_between_members_as_percent_of_their_mean_size": 9.7}, "CCSD(T) against ωB97M-V": {"on_each_member's_sign": {"agree": 3, "disagree": 0}, "on_each_pair's_order": {"agree": 3, "disagree": 0}, "mean_difference": -0.13, "mean_absolute_difference_as_percent_of_the_mean_size": 1.3, "mean_absolute_difference_in_changes_between_members_as_percent_of_their_mean_size": 6.3}}}, {"quantity": "the adiabatic electron affinity, in eV", "methods_and_checks": ["Single points in PySCF, in a triple-zeta basis with diffuse functions (quadruple zeta for CCSD(T)), on ωB97X-D3(BJ) structures, with a shared spin–orbit shift and, unless the value is vertical, zero-point energy. A member may never have been made. Each ion has the lowest form that any start reached. Other isomers weren't searched for, and may lie lower. The check that follows covers only the members that are marked as within it. On 36 measured adiabatic electron affinities of transition metals' compounds (mostly oxides and carbonyls, with only two halides), ωB97M-V is off by a mean of 0.20 eV (9.8%), which passes the limit of 12% that was set beforehand, as do its trends."], "members": [{"member": "CoF2", "note": "In the reference determinant of CCSD(T), CoF2⁻ is a mixture of spins (⟨S²⟩ is 2.35, against 2.00 for a pure triplet), which makes CCSD(T) and B2GP-PLYP-D3(BJ) less sure.", "ωB97M-V": 1.95, "PBE0-D3(BJ)": 1.83, "r²SCAN-D4": 2.1, "B2GP-PLYP-D3(BJ)": 1.67, "CCSD(T)": 1.89}, {"member": "CoF(OH)", "note": "In B2GP-PLYP-D3(BJ), CoF(OH) slid away from the electronic state that it started in. In the reference determinant of CCSD(T), CoF(OH)⁻ is a mixture of spins (⟨S²⟩ is 2.36, against 2.00 for a pure triplet), which makes CCSD(T) and B2GP-PLYP-D3(BJ) less sure.", "ωB97M-V": 1.61, "PBE0-D3(BJ)": 1.58, "r²SCAN-D4": 1.7, "B2GP-PLYP-D3(BJ)": 1.42, "CCSD(T)": 1.67}, {"member": "Co(OH)2", "note": "In the reference determinant of CCSD(T), Co(OH)2⁻ is a mixture of spins (⟨S²⟩ is 2.36, against 2.00 for a pure triplet), which makes CCSD(T) and B2GP-PLYP-D3(BJ) less sure.", "ωB97M-V": 1.29, "PBE0-D3(BJ)": 1.25, "r²SCAN-D4": 1.37, "B2GP-PLYP-D3(BJ)": 1.06, "CCSD(T)": 1.31}], "agreement": {"margin": 0.05, "all methods": {"on_each_member's_sign": {"agree": 3, "disagree": 0}, "on_each_pair's_order": {"agree": 3, "disagree": 0}}, "PBE0-D3(BJ) against ωB97M-V": {"on_each_member's_sign": {"agree": 3, "disagree": 0}, "on_each_pair's_order": {"agree": 3, "disagree": 0}, "mean_difference": -0.0633, "mean_absolute_difference_as_percent_of_the_mean_size": 3.9, "mean_absolute_difference_in_changes_between_members_as_percent_of_their_mean_size": 13.6}, "r²SCAN-D4 against ωB97M-V": {"on_each_member's_sign": {"agree": 3, "disagree": 0}, "on_each_pair's_order": {"agree": 3, "disagree": 0}, "mean_difference": 0.107, "mean_absolute_difference_as_percent_of_the_mean_size": 6.6, "mean_absolute_difference_in_changes_between_members_as_percent_of_their_mean_size": 10.6}, "B2GP-PLYP-D3(BJ) against ωB97M-V": {"on_each_member's_sign": {"agree": 3, "disagree": 0}, "on_each_pair's_order": {"agree": 3, "disagree": 0}, "mean_difference": -0.233, "mean_absolute_difference_as_percent_of_the_mean_size": 14.4, "mean_absolute_difference_in_changes_between_members_as_percent_of_their_mean_size": 13.6}, "CCSD(T) against ωB97M-V": {"on_each_member's_sign": {"agree": 3, "disagree": 0}, "on_each_pair's_order": {"agree": 3, "disagree": 0}, "mean_difference": 0.00667, "mean_absolute_difference_as_percent_of_the_mean_size": 2.9, "mean_absolute_difference_in_changes_between_members_as_percent_of_their_mean_size": 18.2}}}, {"quantity": "the peak of the total cross section for ionisation by electrons, in Å²", "methods_and_checks": ["The binary-encounter-Bethe (BEB) model, on PySCF's Hartree–Fock orbitals with its threshold moved to DFT's ionisation energy, or on G₀W₀'s levels from ωB97X-D3(BJ). Both have core potentials beyond Ne. On 1 measured peak cross section of a transition metal's compound, BEB on Hartree–Fock's levels is off by 0.30 Å² (2.0%), but that is too few to judge."], "members": [{"member": "CoF2", "BEB on Hartree–Fock's levels": 4.99, "BEB on G₀W₀'s levels": 5.96}, {"member": "CoF(OH)", "note": "In B2GP-PLYP-D3(BJ), CoF(OH) slid away from the electronic state that it started in.", "BEB on Hartree–Fock's levels": 5.69, "BEB on G₀W₀'s levels": 6.78}, {"member": "Co(OH)2", "note": "Hartree–Fock settled in another electronic state than DFT's, so the sum on its levels is rougher than usual.", "BEB on Hartree–Fock's levels": 6.71, "BEB on G₀W₀'s levels": 7.87}], "agreement": {"BEB on G₀W₀'s levels against BEB on Hartree–Fock's levels": {"on_each_member's_sign": {"agree": 3, "disagree": 0}, "on_each_pair's_order": {"agree": 3, "disagree": 0}, "mean_difference": 1.07, "mean_absolute_difference_as_percent_of_the_mean_size": 18.5, "mean_absolute_difference_in_changes_between_members_as_percent_of_their_mean_size": 11.0}}}, {"quantity": "the mean static electronic polarisability, in Å³", "methods_and_checks": ["ωB97M-V without its VV10 term, in PySCF, with all electrons in x2c-TZVPPall and diffuse functions. The polarisability is the electronic part alone, from the dipole in small static fields. The check that follows covers only the members that are marked as within it. On 16 measured polarisabilities (of hydrides, halides, three metallocenes and OsO4), ωB97M-V is off by a mean of 0.31 Å³ (3.6%), which passes the limit of 6% that was set beforehand, as do its trends."], "members": [{"member": "CoF2", "ωB97M-V": 3.31}, {"member": "CoF(OH)", "note": "In B2GP-PLYP-D3(BJ), CoF(OH) slid away from the electronic state that it started in.", "ωB97M-V": 4.56}, {"member": "Co(OH)2", "ωB97M-V": 5.4}]}]}